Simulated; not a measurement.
{"formula": "KCuCrSe2S", "space_group": "P2_1/m", "property": "relaxed structure and formation energy", "method": {"name": "r²SCAN", "program": "dft", "known_error": "On magnetic metals in our tests, it missed measured formation enthalpies by 0.08 eV per atom and volumes by 2% on average. Its competing phases and elements may have used any of our builds. Put on one zero, their energies agreed within 0.13 meV per atom in nine of ten, but about one magnetic run in fifty ended in another state."}, "notes": ["A learned potential took the relaxation's first steps, and DFT finished it. No distortion of lower symmetry was looked for, except any that an order of spins or orbitals brings, so the crystal may be unstable against one.", "The hull is built from a list of measured and predicted phases of these elements, in the same method. Most of those were relaxed by a learned potential and then loosely by DFT, which in a few left the potential's cell as it was.", "In our tests the cohesive energies of 22 transition metals missed by 0.4 eV per atom on average, and a compound carries its elements' errors in proportion.", "The states at the Fermi level are averaged over about 0.1 eV.", "A label such as Se1 counts that element's sites, in the structure's order.", "Our list of phases has no other structure of this formula, so none was compared.", "Without a U, r²SCAN can turn an insulating sulfide or selenide with moments into a metal, as r²SCAN did GaV₄S₈ in our tests, though most such metals had no gap in HSE06 either.", "r²SCAN can give a metal moments that are too large, or that the real one lacks, and can choose the wrong order."], "caution": "Some of these results are doubtful; see the notes after them.", "structure": {"cell": {"a": 8.271, "b": 3.672, "c": 9.478, "beta": 113.53}, "sites": [["K", "2e", 0.2545, 0.25, 0.247], ["Cu", "2e", 0.4209, 0.25, 0.8974], ["Cr", "2e", 0.8302, 0.25, 0.3568], ["Se", "2e", 0.3812, 0.25, 0.6369], ["Se", "2e", 0.7396, 0.25, 0.057], ["S", "2e", 0.972, 0.25, 0.6304]], "relaxed_in": "r²SCAN", "before_relaxation": {"source": "a calculated one from the Open Quantum Materials Database", "space_group": "P2_1/m", "cell": {"a": 8.216, "b": 3.676, "c": 9.471, "beta": 113.6}, "sites": [["K", "2e", 0.2476, 0.25, 0.2427], ["Cu", "2e", 0.4216, 0.25, 0.8954], ["Cr", "2e", 0.8257, 0.25, 0.3532], ["Se", "2e", 0.3823, 0.25, 0.6332], ["Se", "2e", 0.7475, 0.25, 0.0609], ["S", "2e", 0.9744, 0.25, 0.6272]]}}, "values": {"formation_energy_eV_per_atom": -0.874, "energy_above_hull_meV_per_atom": 18, "cohesive_energy_eV_per_atom": 3.58, "band_gap_eV": 0.0, "states_at_fermi_level_per_eV_per_atom": 0.28, "unenhanced_sommerfeld_coefficient_mJ_per_K2_per_mol_of_atoms": 0.65, "density_g_per_cm3": 4.34, "volume_Å3_per_atom": 22.0, "magnetic_order": "ferromagnetic", "kind_of_order_is_decided_in_this_method": false, "net_moment_μB_per_formula_unit": 2.43, "dimensions_of_bonding": 3, "is_polar": false, "nearest_neighbours_Å": {"Cu–Se": 2.36, "Cr–S": 2.38, "K–S": 3.16}, "neighbours": {"K": "2 S at 3.16 Å, 6 Se (5 at 3.32 to 3.43 and 1 at 3.91 Å), 2 K at 3.67 Å and 2 Cu at 3.92 Å", "Cu": "4 Se (1 at 2.36, 2 at 2.40 and 1 at 2.46 Å) and 2 Cu at 2.61 Å [CuSe₄ tetrahedron, angles 100 to 115°]", "Cr": "3 S (1 at 2.38 and 2 at 2.43 Å) and 3 Se (2 at 2.55 and 1 at 2.63 Å) [CrS₃Se₃ octahedron, angles 85 to 98°]", "Se1": "1 Cu at 2.36 Å, 2 Cr at 2.55 Å and 3 K (2 at 3.32 and 1 at 3.42 Å)", "Se2": "3 Cu (2 at 2.40 and 1 at 2.46 Å), 1 Cr at 2.63 Å and 3 K (2 at 3.43 and 1 at 3.91 Å)", "S": "3 Cr (1 at 2.38 and 2 at 2.43 Å) and 2 K at 3.16 Å"}, "shortest_distances_of_other_pairs_Å": {"Cu–Cr": 3.08, "Cr–Cr": 3.54}, "lowest_mixture_of_other_formulas": [{"formula": "KCu2Se2", "space_group": "I4/mmm", "share_of_atoms": 0.37, "formation_energy_eV_per_atom": -0.648, "structure_is_from": "the Materials Project"}, {"formula": "K3Cr11S18", "space_group": "C2/m", "share_of_atoms": 0.296, "formation_energy_eV_per_atom": -1.169, "structure_is_from": "the Materials Project"}, {"formula": "CuCr2Se4", "space_group": "Fd-3m", "share_of_atoms": 0.13, "formation_energy_eV_per_atom": -0.709, "structure_is_from": "the Materials Project"}, {"formula": "KCrSe2", "space_group": "R-3m", "share_of_atoms": 0.111, "formation_energy_eV_per_atom": -1.127, "structure_is_by_analogy": true}, {"formula": "K2Se3", "space_group": "Cmc2_1", "share_of_atoms": 0.093, "formation_energy_eV_per_atom": -0.954, "structure_is_from": "the Materials Project"}], "energy_above_that_mixture_meV_per_atom": 18}, "notes_on_the_results": {"notes": ["Through its 4 Se, Cu shares edges with 2 Cu and 2 Cr, and corners with 2 Cu (Cu–Se–Cu 100°) and 1 Cr. Through its 3 Se and 3 S, Cr shares edges with 2 Cu and 4 Cr, and a corner with 1 Cu. That count leaves out K.", "The formation energy is relative to bcc K, fcc Cu, antiferromagnetic bcc Cr, trigonal Se and orthorhombic S₈.", "The magnetic order is undecided, since the lowest states are too close to rank with confidence.", "Its electrons could fill whole bands, but these overlap the next by at least 1.05 eV."]}, "run_times": {"relaxation_and_ground_state": ["The learned potential PET-OMat, first guess at the structure, which DFT may not use (12 atoms): 8 s on 4 vCPUs (AMD EPYC).", "r²SCAN single point, 2 runs (12 atoms): 15 s (40 k-points, spin-polarised) and 30 s (120 k-points, light settings) on 4 vCPUs (Intel Xeon).", "r²SCAN single point, 16 runs (spin-polarised): from 7 s (12 atoms, 120 k-points, light settings) to 1.7 min (24 atoms, 180 k-points) on 16 vCPUs, summing to 8.6 min.", "r²SCAN relaxation (12 atoms, 144 k-points, spin-polarised, 6 steps): 28 s on 16 vCPUs (Intel Xeon).", "r²SCAN single point with band energies (12 atoms, 360 k-points, bands at 251 k-points, spin-polarised): 60 s on 16 vCPUs (Intel Xeon).", "Together these used 2.8 vCPU-hours."]}}